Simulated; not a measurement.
{"formula": "BaAgInTe3", "space_group": "P2_1/m", "property": "band gap under pressure", "method": {"name": "r²SCAN+rVV10, from cells of slightly less and more volume with the shape and atoms relaxed, at 0 K", "program": "dft", "known_error": "In our tests of r²SCAN on nine mostly stiff crystals without moments, the gap's dE/d ln V was on average 1.0 eV from the measured one and its dE/dP 7 meV per GPa, though a soft crystal's error per GPa can be many times that."}, "notes": ["The slopes leave out spin–orbit coupling, which can change them.", "The remaining notes are on the crystal's structure and ground state.", "r²SCAN+rVV10 puts Cu's and Ag's filled d levels too high, so such a compound's gap is typically 0.6 to 1.1 eV too narrow, and can close."], "caution": "Some of these results are doubtful; see the notes after them.", "structure": {"cell": {"a": 9.03, "b": 4.52, "c": 9.804, "beta": 104.17}, "sites": [["Ag", "2e", 0.0662, 0.25, 0.078], ["Ba", "2e", 0.1908, 0.25, 0.7563], ["In", "2e", 0.6711, 0.25, 0.6454], ["Te", "2e", 0.1101, 0.25, 0.375], ["Te", "2e", 0.5578, 0.25, 0.3447], ["Te", "2e", 0.7441, 0.25, 0.9549]], "relaxed_in": "r²SCAN+rVV10", "starting_structure": "a calculated one from the Open Quantum Materials Database"}, "values": {"gap_slope_with_pressure_meV_per_GPa": -5.6, "gap_slope_with_log_volume_eV": 0.19, "least_direct_gap_slope_with_log_volume_eV": null, "hydrostatic_bulk_modulus_GPa": 33.7}, "ground_state": {"method": "r²SCAN+rVV10", "program": "dft", "energy_above_hull_meV_per_atom": 63, "band_gap_eV": 0.55, "band_gap_with_spin_orbit_eV": 0.46, "magnetic_order": "none"}, "notes_on_the_results": {"notes": ["With 2% less and more volume (steps of 0.02 in ln V), and the shape and atoms relaxed, the pressure changes by +0.70 and −0.65 GPa, which is a bulk modulus of 33.7 GPa. Each 1% of volume changes a by 0.63%, b by 0.22% and c by 0.17%, and the angles too.", "The r²SCAN+rVV10 gap changes by −4 meV when squeezed and by +4 meV when stretched, so dE/d ln V is 0.19 eV and dE/dP is −5.6 meV per GPa.", "The least direct gap changes by +5 meV when squeezed and by −17 meV when stretched. Those make no single slope. The squeezed side alone gives a dE/d ln V of −0.25 eV and the stretched side −0.85, and neither counts as a result.", "A slope of under 1 eV in the volume is within the method's error, so even its sign is unsure."]}, "run_times": {"this_property": ["r²SCAN+rVV10 relaxation in a fixed cell, 9 runs (12 atoms, 100 k-points): from 15 s (3 steps) to 52 s (5 steps) on 16 vCPUs (Intel Xeon), summing to 5.0 min.", "r²SCAN+rVV10 single point with band energies, 3 runs (12 atoms, bands at 34 k-points): from 11 s (60 k-points) to 15 s (72 k-points) on 16 vCPUs (Intel Xeon), summing to 40 s.", "Together these used 91 vCPU-minutes."]}}